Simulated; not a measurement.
{"material": "amorphous SiO₂/largely crystalline HfO₂ with an oxide layer of 75% Sr and 25% Ba", "family": "dipole layers between amorphous silica and largely crystalline hafnia", "design": {"dopant": "Ba", "codopant": "Sr", "share": 75}, "added_cations_1e14_per_cm2": {"Ba": 1.81, "Sr": 5.44}, "method": "Learned potentials made this structure. NEP89 quenched the two films, and PET-MAD relaxed them, and then, with every mass set to 25 u, melted the middle of the stack at 5000 K, held it at 3200 K for 4.5 ps, cooled it to 1400 K in 9 ps and then to 100 K, and relaxed it. r²SCAN at 500 eV (PAW, Γ point, dipole correction) then relaxed it for up to 12 steps, towards 0.12 eV/Å. Atoms tagged 0 stayed where the potentials put them, and those tagged 2 moved as one body. The undoped stacks' and crystalline oxides' values were calculated beforehand in the DFT code, with the same PAW files. A threshold shift is the vacuum step of a blank, which is the same stack with a layer of HfO₂, less this stack's.", "check_against_measurements": "This method missed its check: for six elements, differences between mean shifts were 0.32 V off, where 0.25 was allowed and predicting no change gives 0.44. That supports a large change's direction, and not its size. The other quantities are unchecked. No measured shift was compared for Ba. Measured with Sr alone, in other stacks: the most negative of five caps of unknown dose (Kirsch et al., Applied Physics Letters, 2008), whose shifts were 0.25 to 0.6 V in size (Sivasubramani et al., VLSI Symposium 2007).", "limits": "There is no silicon channel, gate metal or fixed charge, and the layer was put at the interface by hand. The potentials have no explicit long-range electrostatics. PET-MAD's energies favour large dipoles more than r²SCAN's do, so it probably exaggerates differences between layers. The slab's free faces can set its gap. The melt's height is fixed by an assumed volume for each oxide, which the added thickness mostly repeats.", "note": "This is one small glass. Its step scatters from glass to glass by 0.6 to 1.2 V, depending on the layer, so only the mean of many is a prediction. A state's shares are as the DFT code divides it among the atoms, and another division would give other shares.", "zero_of_the_shifts": "The blank only adds HfO₂ to HfO₂, which should shift nothing, yet its vacuum step lies 0.26 ± 0.05 V from that of the stack with no layer, for an unknown cause. So the zero of these shifts is unsure by about that much, and those from the blank were mostly more negative than the measured ones.", "threshold_shift_of_all_cells_V": {"mean": -1.08, "standard_error": 0.088, "cells": 127, "mean_from_the_stack_with_no_layer": -0.823}, "r2SCAN": {"vacuum_step_hafnia_less_silica_eV": -1.972, "slab_gap_eV": 3.351, "highest_filled_state_shares": {"O": 0.94, "Si": 0.04, "Hf": 0.0, "Sr": 0.02, "Ba": 0.0}, "lowest_empty_state_shares": {"O": 0.42, "Si": 0.0, "Hf": 0.57, "Sr": 0.0, "Ba": 0.0}, "threshold_shift_V": 0.195, "largest_force_left_eV_per_angstrom": 0.084, "dopants": {"Ba": {"effective_coordination_number": 5.58, "oxygen_bond_angstrom": 2.74, "share_of_its_oxygens_on_Si": 0.85, "share_of_its_oxygens_on_Hf": 0.38}, "Sr": {"effective_coordination_number": 5.38, "oxygen_bond_angstrom": 2.545, "share_of_its_oxygens_on_Si": 0.65, "share_of_its_oxygens_on_Hf": 0.48}}, "Si_O_Si_bridges": 39, "oxygens_on_one_Si": 18, "O_O_bonds": 0}, "structure_from_the_learned_potentials": {"cell_angstrom": [10.5, 10.5, 30.0], "elements": "O O Si O Si Si Si O O O O Si O O O O O O O Si O Si O Si O Si Si O O Si O Si O O O O O Si O O Si O Si Si O O Si O O O O Si Si O O O Si O Si O O O O O O O O Si O Si Si O O O O O Hf O O Hf Hf Hf O O Hf O O O O O Hf O O Hf Hf Hf Hf O O O O O Hf O Hf O O O Hf O O O O O O O Hf Hf Hf Hf Hf O Hf Hf O O O O O O Hf O O Hf O O O Hf O O Hf O O O Sr O Sr O O Sr Sr O Ba O Ba O Sr O O Sr", "tags": "1010111001001001011010101001001001000011101110100000010011100111011000101121211111112112222112121211112112212112222211111121211111112111122111111111111111111111", "positions_angstrom": [[2.845, 0.572, 12.556], [4.858, 1.587, 7.849], [5.073, 6.957, 9.686], [4.294, 5.002, 6.927], [10.313, 10.403, 15.304], [4.323, 3.379, 13.646], [4.472, 7.966, 13.893], [9.667, 4.363, 6.332], [8.791, 8.791, 8.475], [8.317, 1.686, 12.19], [9.619, 6.216, 7.995], [8.195, 3.984, 6.952], [4.525, 5.947, 10.812], [8.882, 0.385, 5.38], [7.023, 5.058, 6.596], [10.038, 4.624, 11.365], [2.601, 3.229, 6.116], [3.334, 2.735, 14.706], [3.562, 1.499, 10.261], [2.325, 1.642, 6.216], [1.148, 4.412, 14.514], [7.65, 1.052, 6.226], [7.84, 8.41, 17.982], [9.894, 7.629, 8.731], [5.704, 8.624, 12.981], [5.708, 5.776, 7.184], [1.197, 8.036, 6.456], [1.558, 6.963, 15.156], [0.794, 8.129, 8.053], [0.125, 5.529, 6.901], [5.936, 8.153, 10.387], [8.999, 10.402, 8.481], [2.305, 1.253, 7.82], [3.503, 7.147, 12.83], [0.942, 1.291, 5.474], [7.701, 0.554, 7.778], [5.988, 5.991, 8.772], [3.509, 1.893, 8.726], [5.347, 0.078, 11.358], [7.797, 9.6, 11.779], [3.329, 5.837, 11.885], [0.524, 9.231, 5.603], [6.211, 9.249, 11.558], [8.047, 9.809, 17.182], [3.516, 4.476, 12.722], [8.339, 3.732, 8.549], [0.514, 5.894, 14.457], [3.242, 3.494, 8.736], [4.696, 9.592, 7.292], [5.389, 7.23, 6.522], [7.774, 2.646, 6.173], [4.857, 0.524, 6.591], [4.173, 8.086, 7.2], [0.222, 6.639, 12.925], [3.883, 7.493, 8.694], [3.593, 0.827, 5.607], [8.973, 0.351, 11.549], [6.962, 9.515, 15.979], [0.275, 6.022, 11.362], [1.544, 5.079, 7.561], [6.196, 0.616, 5.693], [4.9, 2.272, 12.548], [5.654, 4.021, 14.358], [10.175, 7.212, 10.337], [0.556, 6.672, 5.835], [9.004, 0.554, 9.931], [1.907, 5.916, 11.129], [10.387, 0.167, 5.96], [2.803, 8.039, 6.339], [2.924, 4.26, 7.331], [4.091, 1.057, 11.73], [10.269, 0.291, 7.571], [4.868, 2.766, 21.319], [8.382, 1.098, 21.844], [5.937, 4.494, 22.796], [9.543, 10.04, 16.684], [1.662, 6.24, 23.773], [4.914, 6.261, 21.324], [9.591, 2.882, 19.05], [1.658, 6.387, 19.772], [6.211, 4.564, 16.254], [4.197, 9.537, 18.982], [5.093, 0.675, 18.245], [8.379, 7.862, 21.799], [9.347, 0.992, 23.551], [7.185, 2.378, 20.086], [1.664, 2.917, 17.835], [5.935, 0.994, 22.803], [8.133, 2.742, 23.897], [2.992, 7.992, 23.734], [6.825, 6.246, 22.178], [3.431, 8.932, 14.602], [1.383, 10.042, 15.612], [1.662, 9.738, 23.776], [3.9, 8.003, 21.952], [6.826, 2.743, 22.178], [1.225, 2.824, 19.748], [8.131, 6.236, 23.893], [0.434, 7.872, 20.396], [9.462, 6.188, 18.965], [0.38, 1.103, 20.42], [9.855, 9.723, 19.256], [9.349, 4.492, 23.538], [3.031, 8.103, 20.083], [6.347, 2.242, 18.184], [2.988, 0.99, 23.724], [10.41, 2.734, 22.834], [2.173, 9.659, 18.187], [6.825, 9.744, 22.181], [8.354, 4.417, 21.71], [2.467, 6.257, 21.897], [8.131, 9.738, 23.904], [10.41, 6.239, 22.837], [10.409, 9.738, 22.846], [5.935, 7.994, 22.805], [0.622, 4.487, 24.61], [3.869, 4.472, 21.876], [3.868, 1.037, 21.824], [2.319, 8.385, 16.441], [8.597, 4.603, 19.674], [5.313, 5.824, 19.237], [6.765, 4.416, 18.56], [9.347, 7.992, 23.546], [8.872, 7.996, 19.777], [2.99, 4.494, 23.722], [4.869, 5.888, 17.258], [2.998, 0.699, 19.996], [2.379, 9.71, 21.941], [7.781, 0.702, 18.015], [4.874, 3.187, 17.144], [6.024, 7.732, 16.857], [4.882, 9.74, 21.175], [0.622, 0.992, 24.62], [8.849, 0.926, 19.868], [5.468, 7.811, 18.91], [4.211, 8.812, 17.018], [1.963, 6.8, 17.84], [1.661, 2.739, 23.771], [0.621, 7.986, 24.618], [7.572, 9.754, 20.344], [1.298, 9.764, 20.036], [3.49, 4.938, 19.77], [0.688, 4.651, 20.205], [2.402, 2.807, 21.784], [2.782, 4.737, 16.534], [7.448, 2.953, 16.47], [0.985, 2.355, 12.986], [7.265, 6.232, 16.34], [9.735, 9.388, 14.215], [3.151, 1.289, 16.658], [1.449, 9.057, 12.995], [10.48, 0.174, 11.992], [7.146, 1.307, 14.348], [10.14, 1.49, 14.969], [8.149, 7.478, 14.062], [9.595, 5.752, 15.168], [8.014, 3.577, 10.67], [5.316, 7.114, 14.946], [7.201, 6.231, 20.201], [9.94, 3.494, 16.383]]}, "structure_after_r2SCAN": {"cell_angstrom": [10.5, 10.5, 30.0], "elements": "O O Si O Si Si Si O O O O Si O O O O O O O Si O Si O Si O Si Si O O Si O Si O O O O O Si O O Si O Si Si O O Si O O O O Si Si O O O Si O Si O O O O O O O O Si O Si Si O O O O O Hf O O Hf Hf Hf O O Hf O O O O O Hf O O Hf Hf Hf Hf O O O O O Hf O Hf O O O Hf O O O O O O O Hf Hf Hf Hf Hf O Hf Hf O O O O O O Hf O O Hf O O O Hf O O Hf O O O Sr O Sr O O Sr Sr O Ba O Ba O Sr O O Sr", "tags": "1010111001001001011010101001001001000011101110100000010011100111011000101121211111112112222112121211112112212112222211111121211111112111122111111111111111111111", "positions_angstrom": [[2.714, 0.384, 12.472], [4.858, 1.587, 7.849], [5.009, 6.882, 9.699], [4.294, 5.002, 6.927], [9.951, 10.374, 15.287], [4.032, 3.288, 13.623], [4.217, 7.946, 13.875], [9.667, 4.363, 6.332], [8.791, 8.791, 8.475], [8.065, 1.632, 12.168], [9.619, 6.216, 7.995], [8.195, 3.984, 6.952], [4.375, 5.851, 10.765], [8.882, 0.385, 5.38], [7.023, 5.058, 6.596], [9.863, 4.602, 11.327], [2.601, 3.229, 6.116], [2.991, 2.603, 14.614], [3.494, 1.516, 10.259], [2.325, 1.642, 6.216], [0.884, 4.358, 14.524], [7.65, 1.052, 6.226], [7.458, 8.407, 17.978], [9.894, 7.629, 8.731], [5.434, 8.692, 13.001], [5.708, 5.776, 7.184], [1.197, 8.036, 6.456], [1.191, 6.905, 15.17], [0.794, 8.129, 8.053], [0.125, 5.529, 6.901], [5.847, 8.038, 10.481], [8.999, 10.402, 8.481], [2.305, 1.253, 7.82], [3.351, 7.034, 12.811], [0.942, 1.291, 5.474], [7.701, 0.554, 7.778], [5.988, 5.991, 8.772], [3.509, 1.893, 8.726], [5.241, 0.048, 11.268], [7.639, 9.547, 11.799], [3.163, 5.751, 11.831], [0.524, 9.231, 5.603], [6.055, 9.213, 11.576], [7.662, 9.807, 17.178], [3.266, 4.35, 12.626], [8.339, 3.732, 8.549], [0.208, 5.816, 14.421], [3.242, 3.494, 8.736], [4.696, 9.592, 7.292], [5.389, 7.23, 6.522], [7.774, 2.646, 6.173], [4.857, 0.524, 6.591], [4.173, 8.086, 7.2], [0.012, 6.581, 12.904], [3.883, 7.493, 8.694], [3.593, 0.827, 5.607], [8.794, 0.316, 11.576], [6.584, 9.502, 15.979], [0.115, 5.987, 11.337], [1.544, 5.079, 7.561], [6.196, 0.616, 5.693], [4.706, 2.164, 12.601], [5.284, 4.005, 14.383], [10.102, 7.231, 10.34], [0.556, 6.672, 5.835], [8.963, 0.496, 9.959], [1.742, 5.886, 11.094], [10.387, 0.167, 5.96], [2.803, 8.039, 6.339], [2.924, 4.26, 7.331], [3.955, 0.964, 11.705], [10.269, 0.291, 7.571], [4.375, 2.727, 21.326], [7.89, 1.065, 21.856], [5.445, 4.455, 22.8], [9.151, 10.093, 16.676], [1.171, 6.201, 23.777], [4.429, 6.221, 21.335], [9.125, 2.845, 19.08], [1.202, 6.35, 19.775], [5.824, 4.527, 16.279], [3.759, 9.488, 18.979], [4.635, 0.637, 18.251], [7.892, 7.809, 21.802], [8.856, 0.953, 23.555], [6.703, 2.333, 20.098], [1.212, 2.884, 17.859], [5.444, 0.954, 22.807], [7.642, 2.702, 23.902], [2.5, 7.953, 23.738], [6.333, 6.207, 22.182], [3.106, 8.827, 14.594], [1.013, 9.969, 15.583], [1.171, 9.698, 23.78], [3.416, 7.964, 21.963], [6.334, 2.704, 22.182], [0.724, 2.797, 19.758], [7.64, 6.197, 23.897], [-0.021, 7.847, 20.403], [8.994, 6.167, 18.985], [-0.087, 1.062, 20.448], [9.4, 9.701, 19.256], [8.858, 4.453, 23.542], [2.574, 8.064, 20.086], [5.896, 2.202, 18.184], [2.496, 0.951, 23.728], [9.919, 2.695, 22.839], [1.744, 9.607, 18.169], [6.334, 9.705, 22.185], [7.873, 4.373, 21.714], [1.981, 6.219, 21.906], [7.639, 9.699, 23.908], [9.918, 6.2, 22.841], [9.918, 9.699, 22.85], [5.443, 7.955, 22.809], [0.131, 4.448, 24.615], [3.382, 4.437, 21.887], [3.378, 0.993, 21.831], [1.944, 8.327, 16.437], [8.126, 4.582, 19.679], [4.843, 5.805, 19.234], [6.281, 4.363, 18.578], [8.856, 7.953, 23.551], [8.431, 7.975, 19.792], [2.498, 4.455, 23.727], [4.466, 5.877, 17.239], [2.533, 0.644, 19.997], [1.9, 9.671, 21.948], [7.342, 0.667, 18.036], [4.44, 3.154, 17.129], [5.672, 7.702, 16.868], [4.41, 9.7, 21.179], [0.13, 0.953, 24.624], [8.389, 0.895, 19.89], [5.058, 7.781, 18.936], [3.822, 8.748, 17.031], [1.543, 6.756, 17.853], [1.17, 2.7, 23.775], [0.129, 7.947, 24.622], [7.116, 9.711, 20.364], [0.849, 9.734, 20.021], [3.013, 4.933, 19.762], [0.208, 4.628, 20.22], [1.907, 2.77, 21.784], [2.386, 4.701, 16.57], [7.034, 2.902, 16.49], [0.838, 2.279, 13.02], [6.913, 6.177, 16.423], [9.341, 9.351, 14.225], [2.703, 1.263, 16.662], [1.172, 8.974, 12.99], [10.28, 0.174, 12.108], [6.856, 1.206, 14.288], [9.839, 1.462, 14.948], [7.817, 7.401, 14.087], [9.258, 5.636, 15.072], [7.874, 3.527, 10.642], [5.094, 7.124, 14.926], [6.719, 6.162, 20.214], [9.533, 3.428, 16.361]]}, "run_times": ["melt and quench of 2 cells with the learned potential PET-MAD, 64 runs (160 atoms): 2,636 to 7,212 s each on 4 vCPUs (AMD EPYC, Intel Xeon).", "r²SCAN relaxation, 127 runs (160 atoms): 93 to 1,221 s each on 16 vCPUs (AMD EPYC, Intel Xeon).", "HSE06 single point, 4 runs (160 atoms): 686 to 1,504 s each on 16 vCPUs (AMD EPYC, Intel Xeon)."]}